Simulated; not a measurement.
{"series": "Responses to fields and strains: Hf0.5Zr0.5O2, in a cell of 32 formula units, as a film at +1% strain", "what_changes": "the film's plane", "about": "These values are gathered from the members' own records, and the series may have further members that aren't given here. A pair of members is compared in the methods that have both. The methods disagree on it if two put it in opposite orders, each by more than any stated margin, and it's otherwise too close to tell if one is within that margin. Signs are counted likewise. A percentage is null where the mean size is within the margin. Agreement between methods doesn't show that they're right.", "quantities": [{"quantity": "the polar phase's static permittivity normal to the film", "methods_and_checks": ["DFT, for one domain at 0 K, from structures that the learned potential PET-MAD proposed. Each functional has its own relaxations. Against measurements, the static permittivity of stress-free cells in r²SCAN+rVV10 had errors of −31 to +145% (8 values) in HfO2 and its alloys and −11 to +27% (6 values) in ZrO2 and its alloys."], "members": [{"member": "(001)", "r²SCAN+rVV10": 24.6, "r²SCAN": 25.5, "PBEsol": 25.5, "LDA": 23.7}, {"member": "(111)", "r²SCAN+rVV10": 23.2, "r²SCAN": 24.0, "PBEsol": 24.6, "LDA": 23.1}, {"member": "(011)", "r²SCAN+rVV10": 25.0, "r²SCAN": 26.0, "PBEsol": 26.4, "LDA": 24.6}, {"member": "(101)", "r²SCAN+rVV10": 22.2, "r²SCAN": 22.8, "PBEsol": 23.2, "LDA": 21.9}], "agreement": {"margin": 0.2, "all methods": {"on_each_member's_sign": {"agree": 4, "disagree": 0}, "on_each_pair's_order": {"agree": 6, "disagree": 0}}, "r²SCAN against r²SCAN+rVV10": {"on_each_member's_sign": {"agree": 4, "disagree": 0}, "on_each_pair's_order": {"agree": 6, "disagree": 0}, "mean_difference": 0.825, "mean_absolute_difference_as_percent_of_the_mean_size": 3.5, "mean_absolute_difference_in_changes_between_members_as_percent_of_their_mean_size": 13.3}, "PBEsol against r²SCAN+rVV10": {"on_each_member's_sign": {"agree": 4, "disagree": 0}, "on_each_pair's_order": {"agree": 6, "disagree": 0}, "mean_difference": 1.17, "mean_absolute_difference_as_percent_of_the_mean_size": 4.9, "mean_absolute_difference_in_changes_between_members_as_percent_of_their_mean_size": 19.4}, "LDA against r²SCAN+rVV10": {"on_each_member's_sign": {"agree": 4, "disagree": 0}, "on_each_pair's_order": {"agree": 6, "disagree": 0}, "mean_difference": -0.425, "mean_absolute_difference_as_percent_of_the_mean_size": 1.8, "mean_absolute_difference_in_changes_between_members_as_percent_of_their_mean_size": 25.5}}}, {"quantity": "the polar phase's e33, in C/m²", "methods_and_checks": ["DFT, for one domain at 0 K, from structures that the learned potential PET-MAD proposed. Each functional has its own relaxations. Signs are for an axis along the polarisation, as counted from the fluorite structure. This quantity wasn't checked against measurements in HfO2 or ZrO2."], "members": [{"member": "(001)", "r²SCAN+rVV10": -1.83, "r²SCAN": -1.72, "PBEsol": -1.75, "LDA": -1.89}, {"member": "(111)", "r²SCAN+rVV10": -1.44, "r²SCAN": -1.34, "PBEsol": -1.37, "LDA": -1.49}, {"member": "(011)", "r²SCAN+rVV10": -1.58, "r²SCAN": -1.5, "PBEsol": -1.5, "LDA": -1.62}, {"member": "(101)", "r²SCAN+rVV10": -1.47, "r²SCAN": -1.37, "PBEsol": -1.4, "LDA": -1.53}], "agreement": {"margin": 0.015, "all methods": {"on_each_member's_sign": {"agree": 4, "disagree": 0}, "on_each_pair's_order": {"agree": 6, "disagree": 0}}, "r²SCAN against r²SCAN+rVV10": {"on_each_member's_sign": {"agree": 4, "disagree": 0}, "on_each_pair's_order": {"agree": 6, "disagree": 0}, "mean_difference": 0.0975, "mean_absolute_difference_as_percent_of_the_mean_size": 6.2, "mean_absolute_difference_in_changes_between_members_as_percent_of_their_mean_size": 7.0}, "PBEsol against r²SCAN+rVV10": {"on_each_member's_sign": {"agree": 4, "disagree": 0}, "on_each_pair's_order": {"agree": 6, "disagree": 0}, "mean_difference": 0.075, "mean_absolute_difference_as_percent_of_the_mean_size": 4.7, "mean_absolute_difference_in_changes_between_members_as_percent_of_their_mean_size": 3.1}, "LDA against r²SCAN+rVV10": {"on_each_member's_sign": {"agree": 4, "disagree": 0}, "on_each_pair's_order": {"agree": 6, "disagree": 0}, "mean_difference": -0.0525, "mean_absolute_difference_as_percent_of_the_mean_size": 3.3, "mean_absolute_difference_in_changes_between_members_as_percent_of_their_mean_size": 5.5}}}, {"quantity": "the polar phase's d33 with its plane clamped, in pm/V", "methods_and_checks": ["DFT, for one domain at 0 K, from structures that the learned potential PET-MAD proposed. Each functional has its own relaxations. Signs are for an axis along the polarisation, as counted from the fluorite structure. This quantity wasn't checked against measurements in HfO2 or ZrO2."], "members": [{"member": "(001)", "r²SCAN+rVV10": -4.89, "r²SCAN": -4.56, "PBEsol": -4.87, "LDA": -5.12}, {"member": "(111)", "r²SCAN+rVV10": -1.79, "r²SCAN": -2.01, "PBEsol": -1.64, "LDA": -1.33}, {"member": "(011)", "r²SCAN+rVV10": -2.47, "r²SCAN": -2.43, "PBEsol": -2.3, "LDA": -2.2}, {"member": "(101)", "r²SCAN+rVV10": -3.11, "r²SCAN": -3.46, "PBEsol": -3.1, "LDA": -2.61}], "agreement": {"margin": 0.05, "all methods": {"on_each_member's_sign": {"agree": 4, "disagree": 0}, "on_each_pair's_order": {"agree": 6, "disagree": 0}}, "r²SCAN against r²SCAN+rVV10": {"on_each_member's_sign": {"agree": 4, "disagree": 0}, "on_each_pair's_order": {"agree": 6, "disagree": 0}, "mean_difference": -0.05, "mean_absolute_difference_as_percent_of_the_mean_size": 7.7, "mean_absolute_difference_in_changes_between_members_as_percent_of_their_mean_size": 23.1}, "PBEsol against r²SCAN+rVV10": {"on_each_member's_sign": {"agree": 4, "disagree": 0}, "on_each_pair's_order": {"agree": 6, "disagree": 0}, "mean_difference": 0.0875, "mean_absolute_difference_as_percent_of_the_mean_size": 2.9, "mean_absolute_difference_in_changes_between_members_as_percent_of_their_mean_size": 6.1}, "LDA against r²SCAN+rVV10": {"on_each_member's_sign": {"agree": 4, "disagree": 0}, "on_each_pair's_order": {"agree": 6, "disagree": 0}, "mean_difference": 0.25, "mean_absolute_difference_as_percent_of_the_mean_size": 11.9, "mean_absolute_difference_in_changes_between_members_as_percent_of_their_mean_size": 23.9}}}, {"quantity": "the tetragonal phase's static permittivity normal to the film, with its fourfold axis in the film's plane", "methods_and_checks": ["DFT, for one domain at 0 K, from structures that the learned potential PET-MAD proposed. Each functional has its own relaxations. Against measurements, the static permittivity of stress-free cells in r²SCAN+rVV10 had errors of −31 to +145% (8 values) in HfO2 and its alloys and −11 to +27% (6 values) in ZrO2 and its alloys."], "members": [{"member": "(001)", "r²SCAN+rVV10": 123.5, "r²SCAN": 176.4, "PBEsol": 139.5, "LDA": 90.4}, {"member": "(011)", "note": "Its own record lists a doubt. The tetragonal phase's ions don't respond linearly to fields of ±1 MV/cm in r²SCAN+rVV10, so its linear values may hold only for much smaller ones.", "r²SCAN+rVV10": 66.3, "r²SCAN": 66.8, "PBEsol": 66.2, "LDA": 61.7}], "agreement": {"margin": 0.9, "all methods": {"on_each_member's_sign": {"agree": 2, "disagree": 0}, "on_each_pair's_order": {"agree": 1, "disagree": 0}}, "r²SCAN against r²SCAN+rVV10": {"on_each_member's_sign": {"agree": 2, "disagree": 0}, "on_each_pair's_order": {"agree": 1, "disagree": 0}, "mean_difference": 26.7, "mean_absolute_difference_as_percent_of_the_mean_size": 28.1, "mean_absolute_difference_in_changes_between_members_as_percent_of_their_mean_size": 91.6}, "PBEsol against r²SCAN+rVV10": {"on_each_member's_sign": {"agree": 2, "disagree": 0}, "on_each_pair's_order": {"agree": 1, "disagree": 0}, "mean_difference": 7.95, "mean_absolute_difference_as_percent_of_the_mean_size": 8.5, "mean_absolute_difference_in_changes_between_members_as_percent_of_their_mean_size": 28.1}, "LDA against r²SCAN+rVV10": {"on_each_member's_sign": {"agree": 2, "disagree": 0}, "on_each_pair's_order": {"agree": 1, "disagree": 0}, "mean_difference": -18.8, "mean_absolute_difference_as_percent_of_the_mean_size": 19.9, "mean_absolute_difference_in_changes_between_members_as_percent_of_their_mean_size": 49.8}}}]}